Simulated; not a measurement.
{"formula": "K3SnIrCl8", "space_group": "Pmn2_1", "property": "refractive index and optical absorption", "method": {"name": "r²SCAN+rVV10 by independent particles, moved to HSE06's gap, without excitons, local fields, phonons or spin–orbit coupling", "program": "dft", "known_error": "In our tests on 54 crystals with direct gaps over 1.2 eV, it missed the refractive index measured below the gap by 3% on average, while Abbe numbers were about a quarter too high, and absorption near the edge was often only half the measured."}, "notes": ["If p, d or f levels of Ir form a band edge, spin–orbit coupling mixes them, which can brighten a weak or forbidden transition, though not one that parity forbids, and can shrink the spread between polarisations.", "If this gap lies between the filled and the empty d levels of Ir, excitations within that shell can absorb light far below it.", "The onsets share the error of HSE06's gap. We have no test on such crystals, and in our tests on nine compounds of Pd, Pt or Ir without moments, none an oxide, fluoride or chloride, HSE06 missed the measured gap by 0.3 eV on average, either way.", "Coordinates of k are in the reciprocal axes of the conventional cell.", "The remaining notes are on the crystal's structure and ground state.", "In our tests on compounds of Rh, Ir, Pd, Pt or Au with oxygen or a halogen, the gap in r²SCAN+rVV10 was typically 30 to 50% narrower than HSE06's, which may itself be too wide.", "With spin–orbit coupling a gap in r²SCAN+rVV10 is usually too narrow, so it needn't be nearer the real one than the gap without."], "caution": "Some of these results are doubtful; see the notes after them.", "values": {"refractive_index_at_long_wavelengths": 1.84, "electronic_permittivity": 3.38, "refractive_index_at_589_nm": 1.89, "refractive_index_at_589_nm_by_polarisation": {"along a": 1.84, "along b": 1.94, "along c": 1.88}, "birefringence_at_long_wavelengths": 0.067, "birefringence_at_589_nm": 0.093, "abbe_number": 23, "onset_of_direct_absorption_at_1_per_μm_eV": 3.3, "onset_above_band_gap_eV": 0.23, "onset_of_direct_absorption_at_10_per_μm_eV": 4.52, "direct_absorption_at_589_nm_per_μm": 0, "efficiency_of_an_ideal_solar_cell_0.5_μm_thick_by_direct_absorption_percent": 1.6}, "structure": {"cell": {"a": 9.325, "b": 9.516, "c": 7.742}, "sites": [["K", "2a", 0, 0.1374, 0], ["K", "4b", 0.2401, 0.6247, 0.0766], ["Sn", "2a", 0, 0.9096, 0.4858], ["Ir", "2a", 0, 0.6919, 0.6665], ["Cl", "2a", 0, 0.1528, 0.5735], ["Cl", "2a", 0, 0.4709, 0.8307], ["Cl", "2a", 0, 0.5635, 0.4018], ["Cl", "2a", 0, 0.8158, 0.9288], ["Cl", "4b", 0.1946, 0.9352, 0.2868], ["Cl", "4b", 0.2539, 0.6889, 0.672]], "relaxed_in": "r²SCAN+rVV10", "starting_structure": "a calculated one from the Materials Project"}, "ground_state": {"method": "r²SCAN+rVV10", "program": "dft", "energy_above_hull_meV_per_atom": 45, "magnetic_order": "none"}, "notes_on_the_results": {"notes": ["Every transition is moved up by 1.07 eV, which makes the least direct gap 3.07 eV, as in HSE06. That is also its band gap.", "The transition across r²SCAN+rVV10's least direct gap, at the zone-boundary point k = (0, 0.5, 0), is forbidden or nearly so: its Kane energy 2|p|²/m is under 0.01 eV. The first transition at that point whose mean Kane energy is 1 eV or more lies 1.42 eV higher.", "Some polarisation reaches 1 per μm at 3.27 eV, and at 3.58 eV all of them do, a spread of 0.31 eV. By axis, it is first reached at 3.56 eV along a, 3.27 eV along b and 3.30 eV along c. In between, the strongest absorption falls back to 0.01 per μm, at 3.46 eV.", "Up to 10 eV, the mean ε₂, smoothed, has 6 peaks, of which the lowest in energy and the most prominent are 0.36 at 3.7 eV, 4.4 at 4.7 eV, 2.4 at 5.8 eV and 3.1 at 7.2 eV.", "Sunlight (AM1.5G) offers 1.5 mA/cm² above the band gap of 3.07 eV, of which a film 500 nm thick on a mirror, with no reflection at its front, absorbs 0.6. With only the radiative loss of a perfect absorber with that gap, a film's efficiency would be 1.6%.", "Spin–orbit coupling, which is left out, narrows the least direct gap by 0.16 eV, and may move the onsets by as much."]}, "run_times": {"this_property": ["HSE06 single point with band energies (26 atoms, 3×3×3 k-mesh, bands at 7 k-points): 63 s on 32 vCPUs (AMD EPYC).", "r²SCAN+rVV10 single point with independent-particle optics, 2 runs (26 atoms, 36 k-points): 37 s (1 k-point for the optics, 56 empty bands) and 5.7 min (133 empty bands) on 16 vCPUs (AMD EPYC).", "Together these used 2.2 vCPU-hours."]}}